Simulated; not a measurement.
{"property": "how strain changes a point defect's energies", "host": "zinc-blende CdTe", "formula": "CdTe", "defect": "Ag on a site of Cd paired with Na on a site of Cd", "symbol": "Ag_Cd–Na_Cd", "method": "Plane-wave PAW DFT, in a supercell of 256 sites with one k-point away from Γ, Gaussian smearing of 0.01 eV and no symmetry, at 0 K and without vibrations, dispersion or spin–orbit coupling. Each charge starts from its own lowest site, structure and spin, which a search of many sites, rebonded shapes and random moves had found in r²SCAN and HSE06, without strain and with an older build. HSE06 relaxed the atoms to 0.005 eV/Å without strain, and to 0.01 at each strain of the series. DD-r²SCAN and r²SCAN each moved the atoms again, without strain. Each method has its own lattice and elastic constants, and its cutoff's middle is 390 eV in HSE06, 450 eV in DD-r²SCAN and 450 eV in r²SCAN. DD-r²SCAN is a dielectric-dependent global hybrid on r²SCAN, whose 13.3% of exact exchange is the inverse of r²SCAN's optical permittivity. Each relaxed cell was searched for lower electronic states. A strained one starts from the unstrained structure and magnetic order, so another form may come lower under strain. Dipoles come from the stress less the perfect supercell's, averaged over the defect's own symmetry. Charged formation energies have Kumagai and Oba's correction, with r²SCAN's static permittivity and its slope in the strain. Their dipoles take the band edge's own slope, in place of the program's estimated offset.", "known_error": "Against measurements, and as a share of their mean size, HSE06 missed the volumes of 12 dopants in Si, Ge, GaAs and diamond by 20% on average, the pressure shifts of 16 levels in Si, Ge, GaAs and InP by 19%, and the traceless dipoles of 6 defects in Si and diamond by 26%, with every clear sign right. Most of those levels' shifts are largely the band's own. No other host was checked, and so no oxide or nitride.", "definitions": "Strain and stress are positive in tension. The conventional cell's a lies along x and its b in the plane of x and y, and tensors are listed as xx, yy, zz, yz, xz and xy. The elastic dipole is minus the formation energy's slope in the strain, with the atoms' chemical potentials fixed. The relaxation volume is that energy's slope in the pressure, where 1 Å³ is 6.24 meV/GPa. It's the crystal's change of volume at a fixed number of sites. An atom's listed neighbours are only its nearest, and may leave out bonds that are over about a tenth longer. A charged defect's values depend on where its electrons go, and have the Fermi level tied to the valence band's top unless they name the conduction band. Where a strain splits either edge, dipoles and slopes take its mean, while the series takes the highest valence state and the lowest conduction one. Under biaxial strain the crystal is a film on the named plane with a free face, and under uniaxial stress a bar along the named direction with free sides, both by linear elasticity. Slopes are for the printed orientation under each equivalent plane or direction. The series takes at each sign the one that lowers the energy most, as if the defect could turn. Each charge is oriented and turned by itself, so the difference of two charges' printed slopes needn't be a level's.", "notes": ["At the charge -2: In the search this pair lay above its separated parts at every Fermi level, so it isn't bound, and would last only while they can't move."], "host_crystal": {"space_group": "F-43m", "a_b_c_Å": {"HSE06": [6.564, 6.564, 6.564], "DD-r²SCAN": [6.542, 6.542, 6.542], "r²SCAN": [6.557, 6.557, 6.557]}, "volume_per_atom_Å3": {"HSE06": 35.35, "DD-r²SCAN": 34.99, "r²SCAN": 35.25}, "bulk_modulus_GPa": {"HSE06": 40, "DD-r²SCAN": 42, "r²SCAN": 40}, "elastic_constants_in_HSE06_GPa": {"C11": 52, "C12": 33, "C44": 20}, "band_gap_eV": {"HSE06": 1.5, "DD-r²SCAN": 1.83, "r²SCAN": 1.17}, "gap_under_pressure_meV_per_GPa": {"HSE06": 86.0, "DD-r²SCAN": 83.7, "r²SCAN": 79.7}, "dipole_to_add_per_unit_charge_for_the_conduction_band_in_HSE06_eV": [3.4, 3.4, 3.4, 0.0, 0.0, 0.0]}, "states": [{"charge": 0, "net_spin_μB": 0, "structure_in_HSE06": {"point_group_within_0.04_Å": "m", "in_words": "One Na lies between the sites, with 3 Te at 3.10 to 3.11 Å, 1 Ag at 3.20 Å, 2 Cd at 3.38 Å and 2 Te at 3.43 Å. One Ag has 3 Te at 2.71 to 2.75 Å and 1 Na at 3.20 Å, and lies 0.73 Å from a site of Cd, which in the perfect crystal has 4 neighbours at a mean 2.84 Å. A site of Cd, which in the perfect crystal has 4 neighbours at a mean 2.84 Å, is empty, with 1 Te at 2.22 Å, 1 Te at 2.37 Å and 2 Te at 2.78 Å from its middle. The host's other largest moves are Te by 0.96 Å, Te by 0.96 Å and Cd by 0.65 Å.", "nearest_atoms_Å": ["Na -0.24 0.60 -0.24", "Ag 1.97 -0.08 1.97", "Te -2.69 -2.26 -2.69", "Te -0.73 -2.43 -0.74", "Te 3.19 -2.17 3.19", "Te 3.14 1.19 -0.17", "Te -0.17 1.19 3.14", "Te -0.12 1.12 -3.31", "Te -3.31 1.12 -0.12", "Cd 1.59 2.88 -1.93", "Cd -1.93 2.88 1.59", "Cd -5.35 -0.08 -5.35"]}, "Bader_charges_and_volumes_in_HSE06": "Na +0.84 e and 10.3 Å³; Ag +0.10 e and 29.3 Å³; the perfect host's Cd +0.63 e and 24.9 Å³; the perfect host's Te -0.63 e and 45.7 Å³", "elastic_dipole_eV": {"HSE06": [0.1, 3.9, 0.1, -0.6, -2.6, -0.6], "DD-r²SCAN": [-0.5, 3.3, -0.5, -0.5, -2.9, -0.5], "r²SCAN": [-0.8, 2.8, -0.8, -0.5, -2.8, -0.5]}, "relaxation_volume_Å3": {"HSE06": 5.6, "DD-r²SCAN": 3.0, "r²SCAN": 1.6}, "slopes_of_the_formation_energy": {"meV_per_%_of_biaxial_strain": {"(0 0 1), (1 0 0)": {"HSE06": -39, "DD-r²SCAN": -35, "r²SCAN": -31}, "(0 1 0)": {"HSE06": 48, "DD-r²SCAN": 54, "r²SCAN": 54}}, "meV_per_%_of_strain_under_uniaxial_stress": {"[1 1 0], [0 1 1]": {"HSE06": -13, "DD-r²SCAN": -12, "r²SCAN": -11}, "[1 -1 0], [0 1 -1]": {"HSE06": -26, "DD-r²SCAN": -23, "r²SCAN": -20}, "[1 0 -1]": {"HSE06": -3, "DD-r²SCAN": -2, "r²SCAN": -1}, "[1 0 1]": {"HSE06": 50, "DD-r²SCAN": 55, "r²SCAN": 55}}}}, {"charge": -2, "net_spin_μB": 0, "structure_in_HSE06": {"point_group_within_0.04_Å": "m", "in_words": "One Na has 4 Te at 2.93 to 2.98 Å, and lies on a site of Cd, which in the perfect crystal has 4 neighbours at a mean 2.84 Å. One Ag has 4 Te at 2.77 to 2.82 Å, and lies on a site of Cd, which in the perfect crystal has 4 neighbours at a mean 2.84 Å.", "nearest_atoms_Å": ["Na -1.63 -1.63 0.01", "Ag 1.63 1.63 -0.01", "Te 0.07 0.07 -1.67", "Te 3.27 3.26 -1.61", "Te 3.23 0.00 1.65", "Te 0.00 3.23 1.65", "Te 0.06 -3.36 1.74", "Te -3.36 0.06 1.74", "Te -3.36 -3.37 -1.69"]}, "Bader_charges_and_volumes_in_HSE06": "Na +0.81 e and 10.5 Å³; Ag +0.15 e and 26.1 Å³", "elastic_dipole_eV": {"HSE06": [0.7, 0.7, 1.0, -0.1, -0.1, -0.1], "DD-r²SCAN": [0.6, 0.6, 0.8, -0.1, -0.1, -0.1], "r²SCAN": [0.3, 0.3, 0.5, -0.1, -0.1, -0.1]}, "relaxation_volume_Å3": {"HSE06": 3.3, "DD-r²SCAN": 2.5, "r²SCAN": 1.5}, "relaxation_volume_with_the_Fermi_level_at_the_conduction_band_Å3": {"HSE06": -24.2, "DD-r²SCAN": -24.4, "r²SCAN": -24.0}, "slopes_of_the_formation_energy": {"meV_per_%_of_biaxial_strain": {"(0 0 1)": {"HSE06": -2, "DD-r²SCAN": 0, "r²SCAN": 1}, "(0 1 0), (1 0 0)": {"HSE06": -8, "DD-r²SCAN": -6, "r²SCAN": -4}}, "meV_per_%_of_strain_under_uniaxial_stress": {"[1 1 0]": {"HSE06": 0, "DD-r²SCAN": 1, "r²SCAN": 1}, "[1 -1 0]": {"HSE06": -2, "DD-r²SCAN": -1, "r²SCAN": 0}, "[1 0 -1], [0 1 -1]": {"HSE06": -5, "DD-r²SCAN": -4, "r²SCAN": -3}, "[0 1 1], [1 0 1]": {"HSE06": -3, "DD-r²SCAN": -2, "r²SCAN": -2}}}}], "levels": [{"transition": "(0/-2)", "above_the_valence_band_eV": {"HSE06": 0.63, "DD-r²SCAN": 0.67, "r²SCAN": 0.35}, "growth_of_its_distance_from_the_valence_band_meV_per_GPa": {"HSE06": -7, "DD-r²SCAN": -2, "r²SCAN": 0}, "growth_of_its_distance_from_the_conduction_band_meV_per_GPa": {"HSE06": 93, "DD-r²SCAN": 85, "r²SCAN": 80}}], "agreement_of_the_methods": "Each of the defect's volumes and slopes has 3 methods. Of the 10 that aren't close to zero, they agree on every sign, and their range is a median 18% of the largest size. They agree on the order of the charges' volumes.", "series_in_HSE06": {"hydrostatic_pressure": {"volume_change_%": [-1.5, 0.0, 1.5], "pressure_GPa": [0.61, 0.0, -0.57], "band_gap_eV": [1.552, 1.501, 1.45], "charge_0": {"change_in_formation_energy_meV": [12, 0, -29], "mean_distance_from_Na_to_its_5_nearest_Te_Å": [3.206, 3.237, 3.27], "mean_distance_from_Ag_to_its_3_nearest_Te_Å": [2.727, 2.738, 2.749]}, "charge_-2": {"change_in_formation_energy_meV": [9, 0, -15], "mean_distance_from_Na_to_its_4_nearest_Te_Å": [2.939, 2.964, 2.988], "mean_distance_from_Ag_to_its_4_nearest_Te_Å": [2.785, 2.802, 2.82]}, "(0/-2)_above_the_valence_band_eV": [0.632, 0.634, 0.641]}, "biaxial_strain_on_(0 0 1)_unless_another_is_named": {"strain_%": [-2.0, -1.0, 0.0, 1.0, 2.0], "stress_GPa": [-0.88, -0.43, 0.0, 0.41, 0.79], "volume_change_per_unit_strain": 0.7, "band_gap_eV": [1.487, 1.497, 1.501, 1.427, 1.356], "rise_of_the_valence_top_beyond_its_mean_slope_meV": [56, 27, 0, 48, 92], "what_spin–orbit_coupling_would_add_to_that_rise_meV": [2, 1, 0, -23, -43], "charge_0": {"plane": ["(0 1 0)", "(0 1 0)", null, "(0 0 1)", "(0 0 1)"], "change_in_formation_energy_meV": [-117, -53, 0, -43, -95], "mean_distance_from_Na_to_its_5_nearest_Te_Å": [3.192, 3.215, 3.237, 3.249, 3.264], "mean_distance_from_Ag_to_its_3_nearest_Te_Å": [2.729, 2.733, 2.738, 2.743, 2.749]}, "charge_-2": {"plane": ["(0 0 1)", "(0 0 1)", null, "(0 1 0)", "(0 1 0)"], "change_in_formation_energy_meV": [-122, -55, 0, -108, -212], "mean_distance_from_Na_to_its_4_nearest_Te_Å": [2.944, 2.954, 2.964, 2.976, 2.989], "mean_distance_from_Ag_to_its_4_nearest_Te_Å": [2.79, 2.796, 2.802, 2.811, 2.821]}, "(0/-2)_above_the_valence_band_eV": [0.631, 0.633, 0.634, 0.601, 0.575]}, "uniaxial_stress_along_[1 1 0]_unless_another_is_named": {"strain_%": [-1.0, 0.0, 1.0], "stress_GPa": [-0.42, 0.0, 0.41], "volume_change_per_unit_strain": 0.35, "band_gap_eV": [1.472, 1.501, 1.464], "rise_of_the_valence_top_beyond_its_mean_slope_meV": [40, 0, 24], "what_spin–orbit_coupling_would_add_to_that_rise_meV": [-18, 0, -5], "charge_0": {"direction": ["[1 0 1]", null, "[1 -1 0]"], "change_in_formation_energy_meV": [-53, 0, -29], "mean_distance_from_Na_to_its_5_nearest_Te_Å": [3.229, 3.237, 3.24], "mean_distance_from_Ag_to_its_3_nearest_Te_Å": [2.736, 2.738, 2.743]}, "charge_-2": {"direction": ["[1 1 0]", null, "[1 0 -1]"], "change_in_formation_energy_meV": [-82, 0, -54], "mean_distance_from_Na_to_its_4_nearest_Te_Å": [2.959, 2.964, 2.971], "mean_distance_from_Ag_to_its_4_nearest_Te_Å": [2.8, 2.802, 2.807]}, "(0/-2)_above_the_valence_band_eV": [0.619, 0.634, 0.621]}}, "run_times": ["HSE06 relaxation and search for lower states of the perfect supercell, in the DFT code (256 atoms): 171 s on one H100.", "HSE06 relaxation and search for lower states, in the DFT code, 2 runs (256 atoms): 187 to 197 s each on one H100.", "HSE06 relaxations and searches for lower states under strain of the perfect supercell, in the DFT code, 7 runs (256 atoms): 313 to 651 s each on one H100.", "HSE06 relaxations and searches for lower states under strain, in the DFT code, 2 runs (256 atoms): 1,372 to 1,391 s each on one H100.", "DD-r²SCAN relaxation and search for lower states of the perfect supercell, in the DFT code (256 atoms): 246 s on one H100.", "DD-r²SCAN relaxation and search for lower states, in the DFT code, 2 runs (256 atoms): 257 to 263 s each on one H100.", "r²SCAN relaxation and search for lower states of the perfect supercell, in the DFT code (256 atoms): 874 s on 32 vCPUs (Intel Xeon).", "r²SCAN relaxation and search for lower states, in the DFT code, 2 runs (256 atoms): 995 to 1,051 s each on 32 vCPUs (AMD EPYC 9755, Intel Xeon 6975P-C)."]}